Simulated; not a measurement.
{"formula": "ErCoO3", "space_group": "Pnma", "property": "electric field gradients and quadrupole couplings", "method": {"name": "r²SCAN+U (U = 2.3 eV on Co)", "program": "our DFT code", "known_error": "In our tests on 74 crystals, none a known magnet or with a U, 83 quadrupole couplings lay typically 10% from the measured ones, but small ones can be far off, and in four salts with nearly degenerate d orbitals Fe's Mössbauer splittings were mostly 1.6 to 3 times too large."}, "notes": ["The gradients are for atoms at rest. Vzz is the tensor's principal value of largest size. A coupling is the size of eQVzz/h, for the isotope's tabulated quadrupole moment Q (Stone, IAEA, INDC(NDS)-0833, 2021). A site's number counts its element's sites in the structure's order.", "Any hyperfine field from the 4f moments of Er is left out.", "The remaining notes are on the crystal's structure and ground state.", "Er is calculated as trivalent, with its 4f electrons held in the core, so their moment and levels are left out. Its PAW file is pslibrary's, regenerated with an added f projector that was set by agreement with VASP.", "In a compound of low-spin Fe, Co or Ni without moments, the gap in r²SCAN+U can be too wide as well as too narrow."], "caution": "Some of these results are doubtful; see the notes after them.", "structure": {"cell": {"a": 5.401, "b": 7.308, "c": 5.083}, "sites": [["Er", "4c", 0.0734, 0.25, 0.5205], ["Co", "4a", 0, 0, 0], ["O", "4c", 0.4703, 0.25, 0.3968], ["O", "8d", 0.1981, 0.5515, 0.3081]], "relaxed_in": "r²SCAN+U (U = 2.3 eV on Co)", "starting_structure": "a measured one from the Crystallography Open Database"}, "values": {"sites": {"Er": {"Vzz_1e21_V_per_m2": null}, "Co": {"Vzz_1e21_V_per_m2": -1.74, "asymmetry": 0.96, "Vzz_axis": "towards a neighbouring O", "isotope": "59Co", "quadrupole_coupling_size_MHz": 17.6, "highest_NQR_line_MHz": 3.4}, "O1": {"Vzz_1e21_V_per_m2": 9.7, "asymmetry": 0.4, "isotope": "17O", "quadrupole_coupling_size_MHz": 6.0, "highest_NQR_line_MHz": 1.75}, "O2": {"Vzz_1e21_V_per_m2": 9.96, "asymmetry": 0.09, "isotope": "17O", "quadrupole_coupling_size_MHz": 6.17, "highest_NQR_line_MHz": 1.85}}}, "ground_state": {"method": "r²SCAN+U", "program": "our DFT code", "energy_above_hull_meV_per_atom": 0, "magnetic_order_without_4f_moments": "none"}, "notes_on_the_results": {"notes": ["In 10²¹ V/m², Vzz comes out as −14.5 (asymmetry 0.11) at Er. That isn't given as a value, since the 4f electrons are frozen as a round shell, which leaves out their own gradient.", "By Löwdin's projections, Co's d orbitals hold 7.26 electrons, and dxy + dx²−y² − (dxz + dyz)/2 − dz² is −0.02, with z along the axis of Vzz. These counts move charge from anions to cations, so they compare only between sites with like neighbours, and to about 0.03 electron. A positive imbalance makes Vzz more positive, but uneven p orbitals, which aren't counted, often outweigh it.", "Where the asymmetry is near 1, Vzz's sign and axis say little.", "The remaining notes are on the crystal's structure and ground state.", "Learned potentials relaxed some other structures of this formula and put them higher, and DFT didn't calculate them, so one may still be lower."]}, "run_times": {"this_property": ["Our DFT code, r²SCAN+U single point with electric field gradients (20 atoms, 200 k-points): 33 s on 4 vCPUs (AMD EPYC).", "Our DFT code, r²SCAN+U single point (20 atoms, 200 k-points): 40 s on 4 vCPUs (AMD EPYC).", "Together these used 4.9 vCPU-minutes."]}}